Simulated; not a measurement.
{"material": "amorphous Ge₀.₉Ti₀.₁O₂ on monolayer WS₂", "family": "amorphous insulators on monolayer channels", "design": {"channel": "WS2", "host": "Ge", "guest": "Ti", "share": 0.1, "nitrogen": 0}, "what": "one periodic stack of amorphous Ge₀.₉Ti₀.₁O₂ and monolayer WS₂, with two interfaces", "formula": "Ti4W12Ge37H8O86S24", "method": "A stack is periodic, with one perfect trigonal prismatic sheet of 12 formula units between the two faces of a film of the insulator. The film was melted and quenched alone by the learned potential PET-MAD, with every mass set to 25 u, and four hydrogens on each face, which extra anions balance (two H₂O in an oxide). Restraints kept it within 21 Å, the anions apart, and each hydrogen on an anion near its face. That potential, with D3's dispersion, laid the sheet on the film and set the stack's height. Then r²SCAN+rVV10 relaxed its atoms for up to about eight steps at Γ, and r²SCAN at one other k-point lined up the sheet and the film's middle by the potentials at their atoms. The insulator's edges are medians over 6 cells of the glass alone, which PET-MAD quenched and r²SCAN relaxed. They are from PBE0 with 1/ε∞ of exact exchange, in one snapshot of PET-MAD's zero-point and 300 K vibrations. The sheet is cut from the 2H crystal, as r²SCAN+rVV10 relaxes that. Its edges are the free sheet's in HSE06, each moved as spin–orbit coupling moves r²SCAN's. The code is our DFT code, but for the crystal, the spin–orbit shifts and the glass's ε∞, which are VASP's.", "check_against_measurements": {"summary": "This method failed its check, against 20 barriers for holes by photoemission on MoS₂ and WS₂ of one or more layers. A change of insulator was 1.31 eV off (root mean square), where 0.5 was allowed and predicting no change gives 1.28. The values were 1.0 eV off, and the worst, one each of TiO₂ and ZnO, 2.5 eV. Three changes of channel on silica were 0.95 eV off, against 0.57. Six conduction edges by internal photoemission were from 0.4 eV too low to 1.4 eV too high. These figures are from before hydrogen was tethered to the anions in the melt. The channel's gap, which the barrier for electrons subtracts, is unchecked, as are the density, the permittivity and the bonds.", "properties": {}}, "caveats": ["The barriers rest on the dipoles of the film's faces, which the potential and the assumed amount of hydrogen set, and the standard errors leave that out. The potential feels no long-range field, and nothing keeps a film unpolarised. So a stack's barriers are for the film's middle, between faces whose own can differ by 2 eV. An insulator that is grown on a sheet may meet it quite differently, and its screening of the sheet's gap isn't included.", "A stack has a gap if r²SCAN gives it over 0.3 eV at its one k-point. The others are averaged in, and the mean is unsound if they are the majority.", "By our own rule, a cell is partly crystallised if its cations' strongest Bragg peak is over half a perfect crystal's. Glassy ones have 0.15 to 0.4 of it, and some lie between.", "The hybrid's gaps of these glasses can miss those of real films by about 2 eV either way. Silica's is 9.9 eV against a measured 8.9 (Afanas'ev and Stesmans, 2000).", "The quick quench leaves defects in some films, such as molecules of water, or silicon with under four anions."], "this_stack": {"electron_barrier_ev": 0.047, "hole_barrier_ev": 4.608, "r2scan_gap_at_one_k_point_ev": 1.433}, "mean_of_all_stacks": {"electron_barrier_ev": 0.272, "hole_barrier_ev": 4.384, "percent_with_a_gap": 100.0}, "partly_crystallised": false, "strongest_bragg_peak_of_the_cations": 0.206, "closest_pair_across_without_hydrogen": {"atoms": "S–O", "angstrom": 2.95}, "hydrogens_on_no_anion": 0, "oxygens_with_two_or_more_hydrogens": 0, "quench_ps": 15.3, "structure_from_learned_potential": {"lattice_angstrom": [[10.97, 0.0, 0.0], [-5.485, 9.5, 0.0], [0.0, 0.0, 28.157]], "sites_fractional": [["W", 0.1645, 0.6763, 0.0543], ["S", 0.8318, 0.3427, 0.9985], ["S", 0.8302, 0.3431, 0.1087], ["W", 0.3308, 0.0081, 0.0537], ["S", 0.9981, 0.6766, 0.9986], ["S", 0.9974, 0.6756, 0.1097], ["W", 0.1651, 0.1759, 0.0548], ["S", 0.8318, 0.8438, 0.0], ["S", 0.8317, 0.8432, 0.1102], ["W", 0.331, 0.5088, 0.0549], ["S", 0.9984, 0.1761, 0.9993], ["S", 0.9977, 0.1768, 0.11], ["W", 0.4974, 0.8416, 0.0538], ["S", 0.1649, 0.5099, 0.9995], ["S", 0.1641, 0.5096, 0.11], ["W", 0.4979, 0.3418, 0.0545], ["S", 0.1638, 0.0096, 0.9989], ["S", 0.1655, 0.0093, 0.1098], ["W", 0.6651, 0.6759, 0.0548], ["S", 0.3312, 0.3424, 0.9996], ["S", 0.332, 0.3425, 0.1102], ["W", 0.831, 0.0095, 0.0547], ["S", 0.4981, 0.6738, 0.9998], ["S", 0.4981, 0.6765, 0.1101], ["W", 0.664, 0.1748, 0.0536], ["S", 0.3313, 0.8415, 0.9981], ["S", 0.332, 0.843, 0.1094], ["W", 0.8315, 0.51, 0.0539], ["S", 0.4979, 0.1759, 0.9983], ["S", 0.4976, 0.1741, 0.109], ["W", 0.9984, 0.8427, 0.0546], ["S", 0.6641, 0.5096, 0.9989], ["S", 0.6648, 0.5088, 0.1098], ["W", 0.9982, 0.3432, 0.0543], ["S", 0.6649, 0.0078, 0.9985], ["S", 0.6629, 0.0084, 0.1092], ["Ge", 0.5702, 0.5295, 0.6921], ["Ti", 0.0588, 0.6661, 0.4528], ["O", 0.1255, 0.7362, 0.789], ["Ge", 0.8965, 0.679, 0.6588], ["O", 0.7953, 0.1157, 0.7981], ["O", 0.7754, 0.191, 0.201], ["Ge", 0.7722, 0.5059, 0.8121], ["Ge", 0.3356, 0.6517, 0.6351], ["O", 0.1086, 0.16, 0.2952], ["O", 0.7388, 0.5503, 0.5409], ["Ge", 0.3463, 0.2585, 0.6437], ["O", 0.2283, 0.4661, 0.6351], ["Ge", 0.3637, 0.0354, 0.7836], ["O", 0.4372, 0.1326, 0.4324], ["O", 0.6576, 0.5085, 0.4423], ["O", 0.0039, 0.1028, 0.7555], ["Ge", 0.852, 0.7302, 0.549], ["O", 0.5491, 0.9976, 0.6255], ["O", 0.306, 0.7277, 0.6848], ["O", 0.8648, 0.6254, 0.2866], ["O", 0.7402, 0.0849, 0.5362], ["O", 0.5963, 0.5618, 0.247], ["Ti", 0.9205, 0.8181, 0.8642], ["O", 0.2038, 0.1988, 0.6823], ["O", 0.364, 0.1762, 0.2653], ["O", 0.6006, 0.4844, 0.8153], ["O", 0.7716, 0.3491, 0.8195], ["O", 0.4656, 0.44, 0.6429], ["Ge", 0.6244, 0.8971, 0.6461], ["O", 0.1337, 0.6145, 0.4051], ["O", 0.9723, 0.8806, 0.3385], ["O", 0.237, 0.0859, 0.5029], ["O", 0.9202, 0.991, 0.858], ["O", 0.427, 0.996, 0.7323], ["O", 0.0303, 0.1962, 0.5823], ["O", 0.044, 0.3677, 0.8291], ["Ge", 0.3105, 0.9955, 0.3992], ["O", 0.4545, 0.0675, 0.5315], ["O", 0.8972, 0.2409, 0.2896], ["O", 0.4137, 0.7639, 0.7793], ["Ti", 0.8417, 0.0095, 0.5624], ["O", 0.4224, 0.5741, 0.8312], ["O", 0.3586, 0.4815, 0.4233], ["O", 0.0303, 0.0341, 0.4319], ["O", 0.4481, 0.3505, 0.497], ["Ti", 0.8594, 0.9888, 0.7988], ["O", 0.5844, 0.1008, 0.2737], ["O", 0.6454, 0.604, 0.3464], ["Ge", 0.2847, 0.4522, 0.3668], ["Ge", 0.978, 0.7245, 0.3321], ["O", 0.0068, 0.0139, 0.5298], ["O", 0.3264, 0.6162, 0.3407], ["Ge", 0.8877, 0.2981, 0.7962], ["O", 0.9404, 0.846, 0.7957], ["O", 0.7613, 0.8229, 0.5446], ["O", 0.6037, 0.3149, 0.2073], ["O", 0.6465, 0.2811, 0.4959], ["O", 0.2918, 0.7142, 0.5847], ["Ge", 0.1583, 0.1801, 0.5442], ["Ge", 0.247, 0.7122, 0.3597], ["O", 0.6705, 0.265, 0.5947], ["Ge", 0.4338, 0.8437, 0.7251], ["O", 0.4989, 0.7768, 0.9038], ["Ge", 0.3403, 0.4234, 0.4819], ["Ge", 0.355, 0.6298, 0.8779], ["Ge", 0.9933, 0.7521, 0.7597], ["O", 0.7716, 0.8016, 0.4165], ["O", 0.6093, 0.8991, 0.7073], ["O", 0.3711, 0.8856, 0.3772], ["Ge", 0.5796, 0.1635, 0.6456], ["O", 0.2816, 0.4724, 0.9115], ["O", 0.219, 0.6696, 0.8767], ["Ge", 0.7379, 0.6345, 0.3992], ["O", 0.9059, 0.5054, 0.4719], ["O", 0.8443, 0.5799, 0.7559], ["O", 0.8718, 0.0611, 0.3616], ["O", 0.3627, 0.5656, 0.5174], ["Ge", 0.4766, 0.3489, 0.7794], ["O", 0.7941, 0.973, 0.624], ["Ge", 0.6808, 0.5366, 0.2951], ["Ge", 0.6355, 0.1616, 0.5442], ["O", 0.4814, 0.2044, 0.8014], ["Ge", 0.0754, 0.9548, 0.4772], ["Ge", 0.1764, 0.1584, 0.7436], ["O", 0.2573, 0.0706, 0.3558], ["O", 0.1395, 0.7389, 0.3188], ["O", 0.0962, 0.8505, 0.8831], ["O", 0.2934, 0.2256, 0.5841], ["O", 0.9454, 0.7586, 0.6019], ["O", 0.4949, 0.5976, 0.7311], ["O", 0.1707, 0.2923, 0.4976], ["O", 0.6909, 0.2386, 0.6939], ["Ge", 0.1899, 0.7929, 0.8477], ["O", 0.3609, 0.3704, 0.3342], ["Ge", 0.5442, 0.2345, 0.263], ["O", 0.4175, 0.1498, 0.653], ["Ge", 0.9981, 0.2024, 0.3279], ["O", 0.5186, 0.7193, 0.6293], ["O", 0.1884, 0.6916, 0.4957], ["O", 0.9516, 0.3834, 0.7409], ["Ge", 0.2757, 0.1954, 0.3138], ["Ge", 0.0651, 0.3616, 0.6065], ["O", 0.7366, 0.9537, 0.2613], ["O", 0.9701, 0.7753, 0.4969], ["O", 0.068, 0.4545, 0.5554], ["O", 0.0205, 0.798, 0.6991], ["Ge", 0.522, 0.6884, 0.7856], ["O", 0.6915, 0.8166, 0.7966], ["O", 0.5581, 0.3853, 0.7231], ["Ge", 0.2289, 0.6002, 0.5366], ["O", 0.1008, 0.3433, 0.3659], ["O", 0.2066, 0.0217, 0.7621], ["O", 0.3505, 0.9443, 0.8354], ["O", 0.3016, 0.31, 0.7752], ["O", 0.629, 0.3606, 0.3074], ["Ge", 0.4277, 0.1786, 0.4916], ["O", 0.7313, 0.6605, 0.6706], ["O", 0.7602, 0.7521, 0.9043], ["O", 0.927, 0.2936, 0.6454], ["O", 0.9055, 0.6457, 0.3889], ["Ge", 0.8677, 0.3693, 0.6877], ["Ge", 0.9123, 0.9411, 0.3861], ["O", 0.8999, 0.5219, 0.6573], ["Ge", 0.7473, 0.1173, 0.2585], ["Ge", 0.7376, 0.4652, 0.4885], ["O", 0.8682, 0.6263, 0.8552], ["O", 0.1584, 0.881, 0.4348], ["H", 0.6413, 0.8761, 0.2604], ["H", 0.6754, 0.2948, 0.1956], ["H", 0.6048, 0.5127, 0.2197], ["H", 0.8689, 0.2215, 0.1893], ["H", 0.028, 0.3246, 0.86], ["H", 0.72, 0.6521, 0.9084], ["H", 0.5855, 0.7724, 0.9004], ["H", 0.2982, 0.4074, 0.8935]]}, "structure_after_r2scan": {"lattice_angstrom": [[10.97, 0.0, 0.0], [-5.485, 9.5, 0.0], [0.0, 0.0, 28.157]], "sites_fractional": [["W", 0.1262, 0.6826, 0.0576], ["S", 0.7934, 0.3497, 0.0018], ["S", 0.7929, 0.3508, 0.1126], ["W", 0.2927, 0.0156, 0.0574], ["S", 0.96, 0.6839, 0.0018], ["S", 0.9599, 0.6827, 0.1134], ["W", 0.1269, 0.1823, 0.0583], ["S", 0.7926, 0.851, 0.0031], ["S", 0.7933, 0.8499, 0.1143], ["W", 0.2928, 0.5155, 0.0584], ["S", 0.9599, 0.1825, 0.0026], ["S", 0.9606, 0.1837, 0.1136], ["W", 0.4594, 0.8489, 0.0576], ["S", 0.1273, 0.5161, 0.002], ["S", 0.1261, 0.5166, 0.1138], ["W", 0.46, 0.349, 0.0581], ["S", 0.1256, 0.0161, 0.002], ["S", 0.1271, 0.0154, 0.1137], ["W", 0.6265, 0.6833, 0.0585], ["S", 0.293, 0.3485, 0.003], ["S", 0.2937, 0.349, 0.1141], ["W", 0.7924, 0.0163, 0.0585], ["S", 0.4591, 0.6812, 0.0029], ["S", 0.4594, 0.683, 0.114], ["W", 0.6259, 0.1823, 0.0575], ["S", 0.293, 0.8488, 0.0016], ["S", 0.2927, 0.8492, 0.1132], ["W", 0.7934, 0.5171, 0.0574], ["S", 0.4597, 0.1829, 0.0018], ["S", 0.4587, 0.181, 0.1132], ["W", 0.9596, 0.8498, 0.0581], ["S", 0.626, 0.517, 0.0022], ["S", 0.6271, 0.5163, 0.1137], ["W", 0.9603, 0.3503, 0.0577], ["S", 0.6266, 0.0154, 0.0019], ["S", 0.6242, 0.0151, 0.1134], ["Ge", 0.5834, 0.5325, 0.6895], ["Ti", 0.0654, 0.6603, 0.4531], ["O", 0.1435, 0.7443, 0.7847], ["Ge", 0.9084, 0.6778, 0.6572], ["O", 0.8072, 0.1191, 0.7954], ["O", 0.7825, 0.1938, 0.2023], ["Ge", 0.7893, 0.5118, 0.8088], ["Ge", 0.3458, 0.647, 0.6342], ["O", 0.1144, 0.151, 0.296], ["O", 0.7432, 0.5448, 0.5406], ["Ge", 0.3581, 0.2605, 0.6423], ["O", 0.2383, 0.4612, 0.6335], ["Ge", 0.3778, 0.0375, 0.7796], ["O", 0.4482, 0.1163, 0.4343], ["O", 0.664, 0.4998, 0.4425], ["O", 0.0182, 0.1103, 0.7536], ["Ge", 0.8584, 0.7247, 0.5483], ["O", 0.5613, 0.9983, 0.6247], ["O", 0.3159, 0.7213, 0.684], ["O", 0.8633, 0.6146, 0.2869], ["O", 0.7494, 0.0819, 0.5371], ["O", 0.5939, 0.5539, 0.2487], ["Ti", 0.9373, 0.8241, 0.862], ["O", 0.2142, 0.2027, 0.6799], ["O", 0.3682, 0.1557, 0.2688], ["O", 0.6169, 0.4889, 0.8109], ["O", 0.7884, 0.3549, 0.817], ["O", 0.4774, 0.442, 0.6404], ["Ge", 0.6335, 0.8948, 0.6457], ["O", 0.1394, 0.6089, 0.4051], ["O", 0.9836, 0.8737, 0.3393], ["O", 0.2452, 0.079, 0.5024], ["O", 0.9335, 0.9951, 0.855], ["O", 0.4365, 0.9905, 0.7286], ["O", 0.0396, 0.1915, 0.5817], ["O", 0.0622, 0.3715, 0.8258], ["Ge", 0.3159, 0.989, 0.3996], ["O", 0.4619, 0.0624, 0.5337], ["O", 0.9058, 0.2384, 0.2915], ["O", 0.4245, 0.7582, 0.7789], ["Ti", 0.8508, 0.0055, 0.5621], ["O", 0.4375, 0.572, 0.8317], ["O", 0.3686, 0.4725, 0.4222], ["O", 0.035, 0.0261, 0.4326], ["O", 0.456, 0.3423, 0.4956], ["Ti", 0.8718, 0.9921, 0.7967], ["O", 0.5968, 0.095, 0.2757], ["O", 0.6485, 0.5957, 0.3473], ["Ge", 0.2935, 0.4462, 0.3658], ["Ge", 0.9799, 0.7132, 0.3314], ["O", 0.0161, 0.0076, 0.53], ["O", 0.3327, 0.6104, 0.341], ["Ge", 0.9036, 0.3013, 0.7945], ["O", 0.955, 0.8517, 0.7923], ["O", 0.7697, 0.8194, 0.5435], ["O", 0.6092, 0.3131, 0.2109], ["O", 0.6537, 0.2742, 0.4972], ["O", 0.3028, 0.7093, 0.5835], ["Ge", 0.1674, 0.1746, 0.5438], ["Ge", 0.2503, 0.704, 0.3587], ["O", 0.678, 0.2637, 0.5956], ["Ge", 0.4427, 0.8371, 0.7249], ["O", 0.5095, 0.7863, 0.8992], ["Ge", 0.3482, 0.4152, 0.4809], ["Ge", 0.3669, 0.6333, 0.8762], ["Ge", 0.0089, 0.7584, 0.7568], ["O", 0.7796, 0.7933, 0.4167], ["O", 0.6195, 0.8967, 0.7066], ["O", 0.3719, 0.8792, 0.3747], ["Ge", 0.588, 0.1616, 0.6468], ["O", 0.2831, 0.4819, 0.9119], ["O", 0.2282, 0.669, 0.8713], ["Ge", 0.7434, 0.6257, 0.3993], ["O", 0.9129, 0.5003, 0.4728], ["O", 0.8605, 0.5853, 0.7523], ["O", 0.8798, 0.0537, 0.3619], ["O", 0.3708, 0.559, 0.5155], ["Ge", 0.4931, 0.3513, 0.7758], ["O", 0.8035, 0.969, 0.6234], ["Ge", 0.6789, 0.5255, 0.2956], ["Ge", 0.6427, 0.1558, 0.5463], ["O", 0.5001, 0.2067, 0.7959], ["Ge", 0.082, 0.9479, 0.4773], ["Ge", 0.1894, 0.1631, 0.7415], ["O", 0.263, 0.0794, 0.3624], ["O", 0.1399, 0.7248, 0.3177], ["O", 0.115, 0.8595, 0.8785], ["O", 0.3059, 0.2253, 0.5825], ["O", 0.9567, 0.7546, 0.5998], ["O", 0.5097, 0.5994, 0.7296], ["O", 0.1785, 0.2849, 0.4967], ["O", 0.7023, 0.2365, 0.6943], ["Ge", 0.2063, 0.7982, 0.844], ["O", 0.3686, 0.3675, 0.3313], ["Ge", 0.5505, 0.2236, 0.2649], ["O", 0.4261, 0.1492, 0.6528], ["Ge", 0.0056, 0.1959, 0.3285], ["O", 0.5293, 0.7175, 0.628], ["O", 0.1978, 0.6872, 0.4951], ["O", 0.9671, 0.3845, 0.7386], ["Ge", 0.282, 0.1887, 0.3144], ["Ge", 0.0739, 0.357, 0.6056], ["O", 0.7595, 0.9569, 0.2617], ["O", 0.9755, 0.768, 0.4963], ["O", 0.0778, 0.4489, 0.5541], ["O", 0.0342, 0.801, 0.6958], ["Ge", 0.5354, 0.685, 0.7856], ["O", 0.7042, 0.8171, 0.7951], ["O", 0.5739, 0.3878, 0.7191], ["Ge", 0.2387, 0.5948, 0.5356], ["O", 0.11, 0.3364, 0.3666], ["O", 0.2217, 0.0262, 0.758], ["O", 0.368, 0.9484, 0.8314], ["O", 0.3189, 0.3149, 0.7718], ["O", 0.6277, 0.3509, 0.3098], ["Ge", 0.4359, 0.1699, 0.492], ["O", 0.7436, 0.6625, 0.6669], ["O", 0.7857, 0.7583, 0.9043], ["O", 0.934, 0.2909, 0.6435], ["O", 0.9104, 0.6363, 0.3888], ["Ge", 0.8784, 0.3688, 0.6866], ["Ge", 0.9197, 0.9331, 0.3862], ["O", 0.9095, 0.5195, 0.655], ["Ge", 0.7601, 0.1155, 0.2583], ["Ge", 0.7433, 0.4577, 0.489], ["O", 0.8867, 0.6331, 0.8511], ["O", 0.1635, 0.8729, 0.4347], ["H", 0.6871, 0.8823, 0.2429], ["H", 0.6775, 0.2929, 0.196], ["H", 0.6019, 0.5093, 0.22], ["H", 0.8736, 0.2238, 0.1882], ["H", 0.0507, 0.3752, 0.8596], ["H", 0.7477, 0.66, 0.9118], ["H", 0.5969, 0.7835, 0.8982], ["H", 0.3038, 0.4126, 0.8992]]}, "definitions": "The barrier for holes is the channel's valence edge less the insulator's, and that for electrons is the insulator's conduction edge less the channel's. By our own rule, the glass's valence edge passes over one filled level for every 20 anions, which in oxides usually puts it 0.2 to 0.7 eV under the highest, and with nitrogen can put it further. Its conduction edge passes over up to as many empty levels that are spread over fewer than ten atoms.", "run_times": ["r²SCAN and HSE06 on the channel in our DFT code, 2 runs (3 to 12 atoms): 22 to 28 s each on 16 vCPUs (AMD EPYC, Intel Xeon).", "melt, quench and vibrations of the glass with PET-MAD, 6 runs (114 atoms): 1,868 to 2,656 s each on 4 vCPUs (AMD EPYC).", "r²SCAN relaxation of the glass in our DFT code, 6 runs (114 atoms): 169 to 753 s each on 16 vCPUs (AMD EPYC).", "levels of the glass in our DFT code, once with HSE06 and twice with dielectric-dependent PBE0, 6 runs (114 atoms): 479 to 889 s each on 16 vCPUs (AMD EPYC, Intel Xeon).", "melt and quench of the film with PET-MAD, 16 runs (135 atoms): 2,053 to 2,672 s each on 4 vCPUs (AMD EPYC).", "relaxation of the sheet on the film with PET-MAD and D3, 16 runs (171 atoms): 471 to 652 s each on 4 vCPUs (AMD EPYC).", "r²SCAN+rVV10 relaxation of the stack in our DFT code, 16 runs (171 atoms): 88 to 171 s each on 16 vCPUs (AMD EPYC, Intel Xeon)."]}